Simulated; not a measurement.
{"formula": "Ti2Rh2In", "space_group": "P4/mbm", "property": "orbital make-up of the electronic states", "method": {"name": "r²SCAN, with Löwdin's projections of the states", "program": "our DFT code", "known_error": "In our tests on 61 crystals, our DFT code and VASP agreed within 0.05 eV on a centre and 1 point on a share nine times in ten, but another choice of orbitals often changes a share by 10 to 60% of itself, and typically moves a centre by 0.1 eV, or by 0.3 for an early metal's d and 0.7 for a metal's p."}, "notes": ["Our DFT code projects the states on free atoms' orbitals, made orthogonal by Löwdin's method, and our own script averages over energy, so counts and shares are approximate.", "A shell's centre is the mean energy of the middle 80% of its filled states, over all its element's atoms, and its marks are the means around their 10% and 90% points. Its count includes its share of the bonds, so a formally empty shell has one too.", "Energies are from the Fermi level, and states are counted down to −12 eV, or −17 for Ti 3d, In 5s and In 5p. A shell may have gaps between its marks, so its centre is a mean and needn't be a level. Weight in a distant band can pull a mark far out, and the centre too.", "Densities of states are of both spins, and are converged to about 5%, except beside narrow peaks and in dips. Those at the Fermi level are averaged over about 0.1 eV, so beside a steep edge they take in its tail.", "The rest of the states lies in shells that aren't named, such as most elements' outer s, or in no orbital, as between the atoms. Most metals' empty p shells aren't projected on, so their neighbours' counts and shares take in part of that weight.", "These states are calculated without spin–orbit coupling, which would split In 5p."], "values": {"filled_shells": {"Ti 3d": {"electrons_per_atom": 2.8, "centre_eV": -2.13, "lower_mark_eV": -4.4, "upper_mark_eV": -0.2}, "Rh 4d": {"electrons_per_atom": 8.3, "centre_eV": -2.98, "lower_mark_eV": -4.4, "upper_mark_eV": -1.5}, "In 5s": {"electrons_per_atom": 1.1, "centre_eV": -6.27, "lower_mark_eV": -8.3, "upper_mark_eV": -1.8}, "In 5p": {"electrons_per_atom": 2.4, "centre_eV": -3.2, "lower_mark_eV": -6.2, "upper_mark_eV": -0.5}}, "states_at_the_fermi_level_per_eV_per_atom": 0.77, "mean_states_per_eV_per_atom_in_ranges_from_the_fermi_level": {"−1.5 to 0 eV": 0.69, "−0.3 to 0 eV": 0.84, "0 to 0.3 eV": 0.54, "0 to 1.5 eV": 0.75}, "shares_at_the_fermi_level_percent": {"Ti 3d": 59, "Rh 4d": 17, "In 5p": 12, "In 5s": 1, "the rest": 12}, "states_at_the_fermi_level_per_eV_per_atom_of_its_element": {"Ti 3d": 1.13, "Rh 4d": 0.33, "In 5s": 0.041, "In 5p": 0.44}}, "structure": {"cell": {"a": 7.385, "c": 2.983}, "sites": [["Ti", "4g", 0.1613, 0.6613, 0], ["Rh", "4h", 0.3665, 0.8665, 0.5], ["In", "2b", 0, 0, 0.5]], "relaxed_in": "r²SCAN", "starting_structure": "a calculated one from the Open Quantum Materials Database"}, "ground_state": {"method": "r²SCAN", "program": "our DFT code", "energy_above_hull_meV_per_atom": 24, "magnetic_order": "none"}, "notes_on_the_results": {"notes": ["Within 1.5 eV of the Fermi level the density of states, per eV and atom and averaged over about 0.1 eV, is highest (1.97) at the upper end of that range. Within 1.5 eV of the Fermi level it is lowest (0.28) at +0.35 eV."]}, "run_times": {"this_property": ["Our DFT code, r²SCAN single point with density of states (10 atoms, 300 k-points, 1,782-point k-mesh for the density of states): 18 s on 16 vCPUs (AMD EPYC)."]}}